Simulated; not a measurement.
{"formula": "Ca2(O2)F2", "space_group": "C2/m", "property": "large polarons", "method": {"name": "r²SCAN, by Fröhlich's model and Feynman's solution of it, from the band masses, the Born charges and the vibrations at Γ", "program": "dft", "known_error": "In our tests on six simple semiconductors and halides, the electrons' coupling lay within 20% of the value that follows from measurements in five (listed by Devreese, arXiv:cond-mat/0004497) and was half of it in CuCl (whose measured phonon we took from memory), and holes, edges of d or f bands and compounds of Pb, Bi or Po weren't tested."}, "notes": ["Masses are in electron masses, at the polar phonons' energy from each band edge, and α is the Fröhlich coupling. The model leaves out short-range forces, which can trap a carrier whatever its α.", "Here k is in the reciprocal vectors of the cell that is given.", "The remaining notes are on the crystal's structure and ground state.", "The gap in r²SCAN is typically 20 to 30% too narrow, by our tests."], "caution": "Some of these results are doubtful; see the notes after them.", "values": {"electron_frohlich_coupling": 5.05, "electron_polaron_binding_meV": 319, "electron_polaron_mass_m_e": null, "hole_frohlich_coupling": 13.9, "hole_polaron_binding_meV": null, "hole_polaron_mass_m_e": null, "mean_longitudinal_polar_phonon_meV": 58}, "structure": {"cell": {"a": 6.399, "b": 3.93, "c": 6.289, "beta": 97.87}, "sites": [["Ca", "4i", 0.2046, 0, 0.254], ["O", "4i", 0.4294, 0, 0.5849], ["F", "4i", 0.1573, 0, 0.8716]], "relaxed_in": "r²SCAN", "starting_structure": "a calculated one from the Open Quantum Materials Database"}, "ground_state": {"method": "r²SCAN", "program": "dft", "energy_above_hull_meV_per_atom": 5, "magnetic_order": "none"}, "notes_on_the_results": {"notes": ["ε∞ is 2.58 and ε₀ is 7.69, and 1/ε∞ − 1/ε₀, as a mean over directions, is 0.259. The longitudinal polar modes that screen most lie at about 59 meV.", "Electrons, at a point near k = (0.16, 0, −0.4): the conductivity mass is 1.4, and α uses ⟨√m⟩² = 1.6. Summed over the polar modes, α is 5.05, and with a mean phonon of 59 meV the length √(ħ/2mω) is 6.3 Å. The polaron is bound by 319 meV, and its mass is 9.6. With the band's anisotropy, the coupling is taken to add to the polaron's mass as α = 5.99 would in a round band. By direction and band, the masses run from about 0.94 to 6.3 or more, so one mass stands for them only roughly. The polaron's mass counts as no value, since at so strong a coupling it rises steeply with any error in α, and the carrier may trap itself.", "Holes, at the zone-boundary point k = (1, 0, 0): the conductivity mass is 8.5, and α uses ⟨√m⟩² = 12. Summed over the polar modes, α is 13.87, and with a mean phonon of 58 meV the length √(ħ/2mω) is 2.3 Å. The polaron is bound by 1350 meV, and its mass is 23000. With the band's anisotropy, the coupling is taken to add to the polaron's mass as α = 19.75 would in a round band. By direction and band, the masses run from about 3.2 to 60 or more, so one mass stands for them only roughly. The polaron's binding and mass count as no value, since so strongly coupled a carrier may well trap itself and hop, which a large polaron's model doesn't describe. Another valley at the zone-boundary point k = (0.5, 0.5, −0.5), 0.06 eV further from the gap, is left out."]}, "run_times": {"this_property": ["r²SCAN DFPT Γ-point phonons, permittivity and Born charges with their ground state (6 atoms, 108 k-points, further k-points of its own for the field's response): 10 s on 16 vCPUs (AMD EPYC).", "r²SCAN single point with band energies, 6 runs (6 atoms, 108 k-points): from 5 s (bands at 1 k-point) to 10 s (bands at 197 k-points) on 4 vCPUs (AMD EPYC), summing to 40 s.", "Together these used 5.3 vCPU-minutes."]}}